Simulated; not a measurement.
{"formula": "AgC4PN4F2", "space_group": "Pbcm", "property": "Bader charges", "method": {"name": "r²SCAN, with Bader's analysis of the density", "program": "our DFT code", "known_error": "In our tests on over 100 crystals, our DFT code's and VASP's mean charges of an element differed by 0.01 e in the median, and by about 0.3 e at most, in perchlorates, where our DFT code's match a calculation with all the electrons."}, "notes": ["A Bader charge is not an oxidation state: in a salt it's usually smaller, and in an alloy it also counts how the atoms share the space.", "Our own script averages the atoms' charges, and gives any maximum of the density on a bond between two like atoms of a non-metal or metalloid to those atoms.", "The remaining notes are on the crystal's structure and ground state.", "r²SCAN puts Cu's and Ag's filled d levels too high, so such a compound's gap is typically 0.6 to 1.1 eV too narrow, and can close."], "structure": {"cell": {"a": 5.868, "b": 18.685, "c": 7.889}, "sites": [["Ag", "4d", 0.1156, 0.1462, 0.25], ["C", "4d", 0.3267, 0.9782, 0.25], ["C", "4d", 0.4271, 0.2962, 0.25], ["C", "8e", 0.2452, 0.6396, 0.5862], ["P", "4d", 0.4532, 0.8876, 0.25], ["N", "4d", 0.2466, 0.0344, 0.25], ["N", "4d", 0.351, 0.2393, 0.25], ["N", "8e", 0.1197, 0.6546, 0.0205], ["F", "8e", 0.3717, 0.0891, 0.6042]], "relaxed_in": "r²SCAN", "starting_structure": "a calculated one from the Materials Cloud three-dimensional crystals database, as copied in the data set Massive Atomic Diversity"}, "values": {"mean_charges_e": {"Ag": 0.79, "C": 0.59, "P": 3.59, "N": -1.28, "F": -0.8}, "mean_basin_volumes_Å3": {"Ag": 22.4, "C": 11.2, "P": 3.0, "N": 22.2, "F": 15.7}}, "ground_state": {"method": "r²SCAN", "program": "our DFT code", "energy_above_hull_meV_per_atom": 572, "magnetic_order": "none"}, "notes_on_the_results": {"notes": ["The basins leave out 12% of the cell, where the density is under 0.001 electrons per bohr³."]}, "run_times": {"this_property": ["Our DFT code, r²SCAN single point with Bader charges (48 atoms, 48 k-points): 2.0 min on 16 vCPUs (Intel Xeon)."]}}